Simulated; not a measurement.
{"material": "amorphous SiO₂/largely crystalline HfO₂ with an oxide layer of Gd", "family": "dipole layers between amorphous silica and largely crystalline hafnia", "design": {"dopant": "Gd", "codopant": null, "share": 50}, "added_cations_1e14_per_cm2": {"Gd": 7.26}, "method": "Learned potentials made this structure. NEP89 quenched the two films, and PET-MAD relaxed them, and then, with every mass set to 25 u, melted the middle of the stack at 5000 K, held it at 3200 K for 4.5 ps, cooled it to 1400 K in 9 ps and then to 100 K, and relaxed it. r²SCAN in VASP at 420 eV (PAW, Γ point, dipole correction) then relaxed it for up to 12 steps, towards 0.12 eV/Å. Atoms tagged 0 stayed where the potentials put them, and those tagged 2 moved as one body. A threshold shift is the vacuum step of a blank, which is the same stack with a layer of HfO₂, less this stack's. The learned potential is poor for open 4f shells, so it melted Y in place of Gd, and only the DFT relaxation tells the two apart. There Gd is trivalent, with its 4f electrons held in the core, so their levels are left out of the gap. Our DFT code has no PAW file of Eu, Gd or Yb with 4f in the core, so VASP calculated these cells. The undoped ones are our DFT code's.", "check_against_measurements": "This method missed its check: for six elements, differences between mean shifts were 0.32 V off, where 0.25 was allowed and predicting no change gives 0.44. That supports a large change's direction, and not its size. The other quantities are unchecked. Measured with Gd alone, in other stacks: about −0.35 V from a cap of unknown dose, though +0.11 V without the gate's silicon overlayer (Caraveo-Frescas et al., Applied Physics Letters, 2012).", "limits": "There is no silicon channel, gate metal or fixed charge, and the layer was put at the interface by hand. The potentials have no explicit long-range electrostatics. PET-MAD's energies favour large dipoles more than r²SCAN's do, so it probably exaggerates differences between layers. The slab's free faces can set its gap. The melt's height is fixed by an assumed volume for each oxide, which the added thickness mostly repeats.", "note": "This is one small glass. Its step scatters from glass to glass by 0.6 to 1.2 V, depending on the layer, so only the mean of many is a prediction. A state's shares are of its weight inside VASP's PAW spheres, and another division would give other shares.", "zero_of_the_shifts": "The blank only adds HfO₂ to HfO₂, which should shift nothing, yet its vacuum step lies 0.26 ± 0.05 V from that of the stack with no layer, for an unknown cause. So the zero of these shifts is unsure by about that much, and those from the blank were mostly more negative than the measured ones.", "threshold_shift_of_all_cells_V": {"mean": -0.396, "standard_error": 0.07, "cells": 127, "mean_from_the_stack_with_no_layer": -0.132}, "r2SCAN": {"vacuum_step_hafnia_less_silica_eV": -1.441, "slab_gap_eV": 3.851, "highest_filled_state_shares": {"O": 0.93, "Si": 0.01, "Hf": 0.0, "Gd": 0.06}, "lowest_empty_state_shares": {"O": 0.14, "Si": 0.0, "Hf": 0.86, "Gd": 0.0}, "threshold_shift_V": 0.103, "largest_force_left_eV_per_angstrom": 0.12, "dopants": {"Gd": {"effective_coordination_number": 4.63, "oxygen_bond_angstrom": 2.257, "share_of_its_oxygens_on_Si": 0.6, "share_of_its_oxygens_on_Hf": 0.43}}, "Si_O_Si_bridges": 38, "oxygens_on_one_Si": 19, "O_O_bonds": 0}, "structure_from_the_learned_potentials": {"cell_angstrom": [10.5, 10.5, 30.0], "elements": "O Si O O O O Si O O O Si O O O Si O O Si O Si O Si O O O Si O Si Si O Si Si O O O O Si O O O O O Si O O O O O Si Si Si Si O O O O O O O O Si O O Si Si Si O O Si O Si O Hf O O O Hf Hf Hf O O O Hf Hf O O O Hf Hf O O Hf O O O O Hf O O Hf Hf Hf O O O O O O Hf O Hf O O O O O Hf O Hf Hf O Hf O Hf O O O O O O Hf O Hf O O O O O Hf Hf O O O O O O Gd O Gd O O O Gd O Gd O O Gd O O Gd Gd Gd O", "tags": "10101111011001011011101010001011110111000010000100101010010000010110110022222221112212211212111112211222112221112121212121212121221122121211121111111111111111111111", "positions_angstrom": [[3.023, 9.758, 16.23], [9.276, 6.598, 9.079], [0.979, 9.958, 10.142], [2.996, 5.014, 5.362], [8.218, 3.076, 10.695], [9.27, 8.914, 11.707], [9.741, 7.48, 17.451], [0.686, 0.003, 12.664], [1.563, 6.036, 7.093], [8.919, 6.284, 10.598], [2.49, 4.821, 11.888], [9.256, 2.443, 7.647], [2.486, 1.594, 9.086], [9.107, 10.462, 15.209], [8.118, 1.306, 7.536], [9.316, 0.766, 10.742], [5.593, 7.738, 11.537], [5.619, 5.34, 8.633], [3.063, 0.146, 11.571], [2.492, 0.022, 10.087], [1.456, 0.96, 18.53], [3.418, 9.474, 7.616], [3.45, 6.115, 11.815], [8.483, 7.932, 8.561], [5.995, 0.301, 13.834], [4.455, 5.193, 6.065], [5.246, 6.572, 5.703], [1.819, 4.564, 6.43], [6.335, 1.539, 12.832], [4.248, 5.209, 7.723], [3.178, 8.431, 15.182], [1.621, 2.944, 10.023], [2.904, 1.242, 13.879], [10.22, 8.048, 14.249], [0.328, 7.123, 9.026], [4.964, 2.335, 12.435], [10.286, 10.113, 11.334], [2.755, 3.988, 10.466], [0.644, 3.569, 8.934], [4.739, 2.2, 7.779], [10.146, 8.079, 6.651], [4.772, 8.794, 7.04], [9.07, 8.893, 14.916], [6.522, 4.073, 8.114], [7.016, 1.912, 6.502], [3.622, 9.763, 9.219], [6.17, 6.789, 8.161], [6.832, 0.765, 11.428], [5.922, 2.996, 7.023], [5.887, 7.631, 6.788], [7.926, 1.552, 10.42], [8.675, 8.676, 7.135], [0.915, 5.143, 12.059], [8.685, 10.321, 7.184], [0.916, 2.298, 11.258], [0.257, 4.085, 6.326], [2.465, 3.141, 6.951], [5.781, 5.439, 12.854], [2.119, 8.528, 7.469], [7.323, 1.287, 8.95], [10.026, 3.853, 7.78], [3.101, 0.407, 6.883], [5.366, 3.873, 5.763], [5.105, 6.197, 11.625], [0.922, 7.451, 7.532], [3.833, 2.622, 13.586], [6.556, 0.333, 19.52], [9.201, 5.213, 8.18], [2.276, 10.489, 13.017], [5.397, 5.389, 10.207], [3.167, 1.871, 7.631], [7.318, 8.254, 6.297], [9.752, 2.432, 23.108], [8.397, 9.436, 24.569], [3.146, 5.932, 24.579], [8.397, 5.932, 24.57], [9.765, 5.931, 23.102], [7.096, 4.18, 24.208], [9.765, 9.433, 23.1], [9.558, 5.926, 21.051], [6.438, 8.052, 20.049], [7.127, 2.563, 20.564], [1.85, 7.682, 24.209], [7.102, 7.683, 24.2], [4.231, 9.451, 20.967], [8.338, 0.696, 22.618], [5.947, 2.434, 24.637], [0.361, 2.519, 19.23], [8.319, 7.538, 20.565], [3.089, 4.175, 22.628], [4.671, 2.771, 14.95], [1.842, 0.684, 24.216], [4.254, 6.072, 20.924], [9.116, 9.429, 20.872], [4.414, 4.312, 19.027], [1.917, 6.127, 19.932], [5.404, 9.278, 18.848], [0.695, 2.432, 24.638], [5.618, 4.18, 22.824], [5.697, 2.576, 19.156], [2.852, 4.274, 20.314], [4.513, 5.933, 23.106], [0.369, 4.18, 22.825], [5.957, 5.938, 24.628], [10.31, 6.067, 16.877], [9.629, 2.412, 20.97], [3.101, 7.684, 22.624], [5.616, 0.686, 22.824], [4.5, 2.434, 23.115], [4.324, 2.315, 20.764], [2.936, 0.741, 20.489], [1.784, 2.485, 20.708], [5.958, 9.431, 24.63], [6.197, 9.704, 16.943], [5.628, 7.684, 22.812], [5.973, 1.894, 17.317], [7.095, 0.685, 24.207], [6.897, 4.373, 18.779], [4.512, 9.434, 23.108], [2.079, 9.663, 18.054], [3.138, 2.435, 24.597], [2.797, 7.824, 20.595], [8.339, 4.173, 22.62], [8.345, 4.242, 20.496], [0.705, 5.936, 24.632], [0.59, 8.294, 17.836], [3.146, 9.435, 24.58], [1.742, 9.499, 20.222], [0.369, 0.687, 22.825], [3.088, 0.696, 22.629], [5.685, 5.986, 19.425], [4.779, 8.212, 14.991], [1.844, 4.18, 24.215], [8.389, 2.434, 24.588], [3.409, 8.118, 18.672], [0.379, 7.683, 22.815], [2.508, 7.157, 15.864], [8.352, 7.685, 22.615], [8.283, 0.776, 20.421], [6.424, 7.777, 15.998], [9.209, 1.2, 18.658], [0.705, 9.43, 24.631], [3.904, 0.277, 18.705], [8.295, 3.098, 15.977], [8.713, 8.258, 16.46], [1.747, 3.952, 18.584], [6.932, 9.093, 12.322], [5.668, 7.243, 17.821], [6.959, 4.387, 14.224], [2.893, 3.835, 13.137], [8.872, 5.026, 13.361], [7.589, 8.419, 14.278], [1.854, 6.088, 17.64], [8.759, 7.068, 18.652], [8.084, 1.131, 16.728], [7.041, 5.891, 15.863], [2.629, 9.104, 13.775], [8.454, 4.779, 17.159], [9.553, 4.025, 18.906], [7.068, 5.808, 20.831], [9.616, 3.363, 12.246], [4.805, 0.719, 15.833], [9.91, 6.726, 12.498], [7.572, 2.456, 13.278]]}, "structure_after_r2SCAN": {"cell_angstrom": [10.5, 10.5, 30.0], "elements": "O Si O O O O Si O O O Si O O O Si O O Si O Si O Si O O O Si O Si Si O Si Si O O O O Si O O O O O Si O O O O O Si Si Si Si O O O O O O O O Si O O Si Si Si O O Si O Si O Hf O O O Hf Hf Hf O O O Hf Hf O O O Hf Hf O O Hf O O O O Hf O O Hf Hf Hf O O O O O O Hf O Hf O O O O O Hf O Hf Hf O Hf O Hf O O O O O O Hf O Hf O O O O O Hf Hf O O O O O O Gd O Gd O O O Gd O Gd O O Gd O O Gd Gd Gd O", "tags": "10101111011001011011101010001011110111000010000100101010010000010110110022222221112212211212111112211222112221112121212121212121221122121211121111111111111111111111", "positions_angstrom": [[3.46, 9.898, 16.079], [9.276, 6.598, 9.079], [1.037, 9.983, 10.135], [2.996, 5.014, 5.362], [8.286, 3.122, 10.681], [9.331, 9.003, 11.699], [10.26, 7.745, 17.223], [0.82, 0.043, 12.628], [1.563, 6.036, 7.093], [8.921, 6.295, 10.6], [2.524, 4.899, 11.835], [9.256, 2.443, 7.647], [2.486, 1.594, 9.086], [9.432, 10.671, 14.908], [8.118, 1.306, 7.536], [9.391, 0.815, 10.69], [5.65, 7.772, 11.471], [5.619, 5.34, 8.633], [3.156, 0.321, 11.506], [2.532, 0.079, 10.064], [2.132, 1.224, 18.43], [3.418, 9.474, 7.616], [3.479, 6.194, 11.745], [8.483, 7.932, 8.561], [6.086, 0.436, 13.823], [4.455, 5.193, 6.065], [5.246, 6.572, 5.703], [1.819, 4.564, 6.43], [6.396, 1.659, 12.8], [4.248, 5.209, 7.723], [3.633, 8.61, 14.998], [1.622, 2.98, 10.038], [2.953, 1.408, 13.832], [10.622, 8.197, 14.132], [0.328, 7.123, 9.026], [5.018, 2.426, 12.385], [10.364, 10.18, 11.322], [2.774, 4.027, 10.432], [0.644, 3.569, 8.934], [4.739, 2.2, 7.779], [10.146, 8.079, 6.651], [4.772, 8.794, 7.04], [9.464, 9.091, 14.712], [6.522, 4.073, 8.114], [7.016, 1.912, 6.502], [3.622, 9.763, 9.219], [6.17, 6.789, 8.161], [6.917, 0.861, 11.434], [5.922, 2.996, 7.023], [5.887, 7.631, 6.788], [7.996, 1.6, 10.39], [8.675, 8.676, 7.135], [0.947, 5.2, 12.01], [8.685, 10.321, 7.184], [0.941, 2.361, 11.296], [0.257, 4.085, 6.326], [2.465, 3.141, 6.951], [5.781, 5.51, 12.848], [2.119, 8.528, 7.469], [7.323, 1.287, 8.95], [10.026, 3.853, 7.78], [3.101, 0.407, 6.883], [5.366, 3.873, 5.763], [5.134, 6.249, 11.584], [0.922, 7.451, 7.532], [3.905, 2.752, 13.542], [7.289, 0.616, 19.218], [9.201, 5.213, 8.18], [2.414, 10.624, 12.964], [5.423, 5.381, 10.208], [3.167, 1.871, 7.631], [7.318, 8.254, 6.297], [10.446, 2.74, 22.874], [9.091, 9.744, 24.334], [3.841, 6.24, 24.344], [9.091, 6.239, 24.335], [10.459, 6.239, 22.867], [7.79, 4.487, 23.973], [10.459, 9.741, 22.865], [10.249, 6.228, 20.82], [7.151, 8.36, 19.876], [7.831, 2.861, 20.349], [2.544, 7.99, 23.974], [7.796, 7.99, 23.965], [4.919, 9.734, 20.698], [9.033, 1.004, 22.384], [6.641, 2.742, 24.402], [1.028, 2.804, 19.028], [9.011, 7.843, 20.353], [3.783, 4.482, 22.393], [4.791, 2.98, 14.877], [2.536, 0.992, 23.981], [4.945, 6.416, 20.71], [9.802, 9.733, 20.648], [5.101, 4.639, 18.877], [2.538, 6.338, 19.868], [6.05, 9.581, 18.738], [1.389, 2.74, 24.403], [6.312, 4.488, 22.589], [6.374, 2.957, 18.986], [3.52, 4.533, 20.132], [5.207, 6.24, 22.871], [1.063, 4.488, 22.591], [6.651, 6.245, 24.394], [10.878, 6.37, 16.619], [10.318, 2.727, 20.743], [3.795, 7.992, 22.389], [6.311, 0.994, 22.589], [5.195, 2.741, 22.88], [4.993, 2.585, 20.521], [3.569, 1.026, 20.247], [2.454, 2.772, 20.519], [6.652, 9.739, 24.395], [6.695, 9.978, 16.76], [6.322, 7.992, 22.577], [6.484, 2.262, 17.16], [7.79, 0.993, 23.972], [7.58, 4.69, 18.589], [5.206, 9.742, 22.873], [2.607, 9.87, 17.922], [3.832, 2.743, 24.362], [3.425, 8.054, 20.4], [9.034, 4.481, 22.385], [9.044, 4.564, 20.252], [1.4, 6.244, 24.398], [1.064, 8.614, 17.637], [3.84, 9.743, 24.345], [2.405, 9.767, 20.09], [1.063, 0.994, 22.59], [3.782, 1.004, 22.394], [6.385, 6.301, 19.256], [5.247, 8.404, 14.776], [2.538, 4.487, 23.98], [9.083, 2.742, 24.353], [3.842, 8.303, 18.453], [1.074, 7.991, 22.58], [3.045, 7.287, 15.654], [9.046, 7.992, 22.38], [8.971, 1.081, 20.202], [6.856, 8.027, 15.873], [9.898, 1.471, 18.466], [1.399, 9.737, 24.396], [4.498, 0.48, 18.44], [8.843, 3.2, 15.814], [9.16, 8.532, 16.308], [2.445, 4.203, 18.4], [6.929, 9.174, 12.329], [6.181, 7.623, 17.739], [6.934, 4.52, 14.28], [2.959, 3.965, 13.109], [8.905, 5.161, 13.428], [7.99, 8.514, 14.144], [2.424, 6.333, 17.486], [9.328, 7.272, 18.444], [8.57, 1.256, 16.62], [7.348, 6.107, 15.833], [2.962, 9.261, 13.649], [9.065, 4.996, 16.819], [10.216, 4.293, 18.633], [7.767, 6.112, 20.648], [9.631, 3.434, 12.324], [5.147, 0.993, 15.904], [9.972, 6.813, 12.474], [7.596, 2.597, 13.299]]}, "run_times": ["melt and quench of 2 cells with the learned potential PET-MAD, 64 runs (164 atoms): 2,354 to 4,982 s each on 4 vCPUs (AMD EPYC, Intel Xeon).", "r²SCAN relaxation in VASP, 128 runs (164 atoms): 1,077 to 14,718 s each on 16 vCPUs (AMD EPYC, Intel Xeon).", "HSE06 single point in VASP, 4 runs (164 atoms): 1,086 to 1,858 s each on 16 vCPUs (AMD EPYC)."]}